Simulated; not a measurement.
{"formula": "La5CoIrAu2", "space_group": "Cmc2_1", "property": "Bader charges", "method": {"name": "r²SCAN, with Bader's analysis of the density", "program": "our DFT code", "known_error": "In our tests on over 100 crystals, our DFT code's and VASP's mean charges of an element differed by 0.01 e in the median, and by about 0.3 e at most, in perchlorates, where our DFT code's match a calculation with all the electrons."}, "notes": ["Sites are numbered by element in the order of the structure's list, and are given only where an element's atoms differ by 0.05 e or more.", "A Bader charge is not an oxidation state: in a salt it's usually smaller, and in an alloy it also counts how the atoms share the space.", "Our own script averages the atoms' charges, and gives any maximum of the density on a bond between two like atoms of a non-metal or metalloid to those atoms.", "Electrons between the atoms, as in an electride, count as an atom's unless the density has a maximum there.", "The values leave out spin–orbit coupling.", "The remaining notes are on the crystal's structure and ground state.", "r²SCAN puts the magnetic metals Cr, Fe and Co too low in energy beside many of their compounds, so one that has been made can seem unstable, most of all where that element is among its competing phases."], "structure": {"cell": {"a": 4.465, "b": 17.721, "c": 12.513}, "sites": [["La", "4a", 0, 0.0023, 0], ["La", "4a", 0, 0.1477, 0.2622], ["La", "4a", 0, 0.1943, 0.6238], ["La", "4a", 0, 0.2059, 0.921], ["La", "4a", 0, 0.4707, 0.2515], ["Co", "4a", 0, 0.0775, 0.7777], ["Ir", "4a", 0, 0.3037, 0.2738], ["Au", "4a", 0, 0.3772, 0.5788], ["Au", "4a", 0, 0.3863, 0.9493]], "relaxed_in": "r²SCAN", "starting_structure": "a calculated one from the Alexandria database"}, "values": {"mean_charges_e": {"La": 1.25, "Co": -1.12, "Ir": -1.76, "Au": -1.68}, "charges_of_unlike_sites_e": {"La1": 1.29, "La2": 1.37, "La3": 1.3, "La4": 1.3, "La5": 0.97, "Au1": -1.62, "Au2": -1.73}, "mean_basin_volumes_Å3": {"La": 24.7, "Co": 21.4, "Ir": 30.1, "Au": 36.3}}, "ground_state": {"method": "r²SCAN", "program": "our DFT code", "energy_above_hull_meV_per_atom": 95, "magnetic_order": "none"}, "run_times": {"this_property": ["Our DFT code, r²SCAN single point with Bader charges (18 atoms, 180 k-points): 2.2 min on 16 vCPUs (Intel Xeon)."]}}